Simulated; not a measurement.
{"formula": "Sc2Se3", "space_group": "C2/m", "property": "point defect", "of": {"defect": "interstitial Li"}, "method": {"name": "r²SCAN supercell at one k-point, searched from several starting structures in PBEsol, corrected for its size, and set against HSE06's band edges", "program": "VASP 6.6.1, with our DFT code for the band edges and the permittivity, and pydefect 0.10.1 for the correction"}, "notes": ["Charges from +1 to −1 were calculated, in a supercell of 50 atoms whose images lie 10.9 Å apart. There, at one mean-value k-point, away from Γ, VASP relaxed eight defect structures with PBEsol, and then, with r²SCAN, the best at each charge that the defect held. A relaxation stops, often at its first step in the second functional, once it is predicted to gain under 4 meV more in the first or 8 meV in the second, and that gain is counted. One that runs out of steps may have up to 50 meV left. The size correction (after Kumagai and Oba) uses a static permittivity of 22 to 24 by axis.", "Only its likeliest places were calculated, so a lower one may have been missed. Only the nearest neighbours are listed, so longer bonds may be left out."], "caution": "Some of these results are doubtful; see the notes after them.", "structure": {"cell": {"a": 6.67, "b": 11.542, "c": 6.666, "beta": 109.55}, "sites": [["Sc", "2a", 0, 0, 0], ["Sc", "2d", 0, 0.5, 0.5], ["Sc", "4g", 0, 0.3339, 0], ["Se", "4i", 0.2565, 0, 0.7514], ["Se", "8j", 0.2487, 0.3362, 0.7553]], "relaxed_in": "r²SCAN", "starting_structure": "a calculated one from the Alexandria database"}, "values": {"host_band_gap_eV": 1.4, "stable_charges": [1, 0], "transition_levels": [{"charges": "+1/0", "above_valence_band_eV": 1.39, "below_conduction_band_eV": 0.01, "kind": "shallow donor"}], "formation_energy_with_fermi_level_at_valence_band_top_eV": {"+1": -1.43, "0": -0.04}, "formation_energy_with_fermi_level_in_mid_gap_eV": -0.73, "growth_for_these_energies": {"favours_the_defect": "most", "chemical_potentials_from_elements_at_0_K_eV": {"Li": -1.41}, "in_equilibrium_with": ["solid Sc₃Se₄ (structure by analogy)", "solid LiScSe₂ (structure by analogy)"]}}, "ground_state": {"method": "r²SCAN", "program": "our DFT code", "energy_above_hull_meV_per_atom": 0, "magnetic_order": "none"}, "notes_on_the_results": {"notes": ["Aligned by the mean electrostatic potential, HSE06's valence-band top lies 0.20 eV below r²SCAN's, and its conduction-band bottom 0.27 eV above r²SCAN's, whose gap is 0.94 eV with the supercell's settings. Unless it is said below, a deep level stays put while those edges move, so its depth changes by that edge's shift.", "The level (+1/0) is shallow: no deeper state of its electron was found by a search that began in PBEsol, and a hydrogen-like model with a calculated band mass of 0.44 free-electron masses binds it by roughly 0.012 eV.", "At a charge of +1, it has 6 Se at 2.72 to 2.78 Å.", "From its element at 0 K, whatever else that would form, it costs 1.41 eV less.", "When neutral it costs about nothing, so it mixes freely with the host.", "Another form of this crystal is 2 meV per atom lower, so this one may be unstable to a distortion that this supercell can't hold.", "The remaining notes are on the crystal's structure and ground state.", "At its size, the gap in r²SCAN is typically 20 to 40% too narrow, by our tests, and can be under half the real one."], "on_the_method": {"known_error": "This sort of defect wasn't checked systematically, but donors' levels deeper than 0.1 eV were 0.4 eV from measured ones on average, and anion vacancies' 0.6 eV; formation energies were 0.5 eV off for Schottky and Frenkel pairs, nearly all in halides, and a like calculation of neutral oxygen vacancies was 0.8 eV off."}}, "run_times": {"this_property": ["Our DFT code, r²SCAN single point (10 atoms, 36 k-points): 6 s on 4 vCPUs (AMD EPYC).", "Our DFT code, HSE06 single point (10 atoms, 4×4×4 k-mesh): 45 s on 16 vCPUs (AMD EPYC).", "Our DFT code, r²SCAN single point with band energies (10 atoms, 84 k-points, bands at 4 k-points): 13 s on 4 vCPUs (AMD EPYC).", "Our DFT code, r²SCAN DFPT Γ-point phonons, permittivity and Born charges with their ground state (10 atoms, 4×4×4 k-mesh, 6×6×6 k-mesh for the density and further k-points of its own for the field's response): 92 s on 16 vCPUs (AMD EPYC).", "pydefect, finite-size charge corrections, 8 runs: 2 to 3 s each on 4 vCPUs (AMD EPYC), summing to 20 s.", "Its runs, timed or not, include those on the perfect crystal, and any on an element, but not those behind its hull of competing phases."]}}